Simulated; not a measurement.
{"title": "A matched pair for the selective deposition of Mo: Mo(NMe₂)₄, with AcOH as the inhibitor, on TiN(100) and on SiO₂", "precursor": "Mo(NMe₂)₄ [tetrakis(dimethylamido)molybdenum]", "inhibitor": "AcOH [acetic acid]", "co-reactant": "H₂ [hydrogen]", "series": ["Selective deposition: each precursor, after AcOH [acetic acid], on two surfaces. The first is bare TiN(100), and the second is amorphous SiO₂ with 4.1 OH per nm²", "Selective deposition: Mo(NMe₂)₄ [tetrakis(dimethylamido)molybdenum], after each inhibitor, on two surfaces. The first is bare TiN(100), and the second is amorphous SiO₂ with 4.1 OH per nm²"], "method": "Plane-wave PAW DFT, on periodic slabs. Learned potentials quenched any glass and proposed the poses and paths, and r²SCAN+rVV10 refined the lowest, so it gives the structures, bond lengths and charges. The other functionals' energies are single points on those structures, with hybrids only where the slab has a gap. A lower pose or path may exist, and only a few sorts of first reaction were searched. On a layer those were up to three sorts at what is left of the surface, and one attack on the inhibitor.", "known_errors": "Such calculations failed our test of whether they predict a measured selectivity. A kinetic rule, which we fixed beforehand, turned their energies into a call of growth on one surface, on the other, or with no selectivity. It was right for 22 of 50 published cases (44%), where always saying “no selectivity” is right for 25. Of the 25 selective cases it got 6 and had 3 backwards, and it called 9 of the other 25 selective. Where all the functionals agreed it was right for 19 of 38. On 24 further cases it got 11, as does that same guess. This tests the slabs, the energies and that rule together, and says nothing of any one energy's accuracy. The simpler comparisons of rates that are given here weren't tested themselves, and neither they nor the methods' agreement should be read as a forecast of whether or where a film grows. Each surface is one small, ideal patch, which is taken to stay as it is. A rate is that of the most reactive site that was found, however scarce, so a face with few such sites can seem as reactive as one with many. Steps, grain boundaries, dirt, later reactions, the precursor's decomposition in the gas and the growth of nuclei are left out, so a ratio of first steps' rates isn't a film's selectivity. This method's transition states missed our check against measurements: r²SCAN+rVV10 put 18 of 19, mostly of small molecules on silicon and metals, lower against the gas than experiments do, and was off by 0.38 eV on average (76% of their mean size, or 3.7 decades in a rate at 250 °C), and rev-vdW-DF2 by 0.30 eV (59%). A second check judged r²SCAN+rVV10's mean errors by pass marks that we fixed beforehand. Its measurements are mostly of small molecules, and its desorptions mostly of weakly bound ones, near 200 K. The 55 free-energy barriers to desorption from metals were 22% off, mostly too high, which passes, but is no better than guessing one value for all (rev-vdW-DF2 was 30% off, mostly too low, and misses). Without Au and Ag r²SCAN+rVV10's error is 32%, which would miss. The 31 on bare oxides and graphite were 18% off, which passes (rev-vdW-DF2 was 29% off, and misses). The 20 prefactors of desorption were 1.5 decades off, mostly too high, which only just passes, but is no better than guessing one value for all. The 16 free-energy barriers to a first reaction on metals were 26% off, mostly too low, which misses (rev-vdW-DF2 was 26% off, mostly too low, and misses). The 14 free-energy barriers to a layer's decomposition on metals were 51% off, mostly too high, which misses, and is no better than guessing one value for all (rev-vdW-DF2 was 50% off, and misses). The worst was four times too high, in a perfect layer that left its fragments no free site, and 3 more layers gave no value. The 10 chances that a precursor reacts at a collision were 4.2 decades off, too high in 8, which misses, and is no better than guessing one value for all (rev-vdW-DF2 was 4.0 decades off, too high in 8, and misses). About half of those references are our estimates from the dose that saturates a face, whereas the calculation is for its best site. The 12 chances that H₂ or CH₄ reacts at a collision with a metal were 1.6 decades off, too high in 12, which passes (rev-vdW-DF2 was 1.0 decades off, too high in 10, and passes). The 43 full layers' densities were 27% off, which misses. On metals the outcome was right for 42 of 43 molecules that react on heating, and 18 of 27 that leave whole, which misses. Another 5 of its slowest cases hadn't ended. No rate was checked for a precursor of Mo, Ru or Hf, on a native oxide, or for any precursor on a layer. The SiO₂ slab isn't in its lowest form. The values here count from the slab as it was prepared, unless they say otherwise.", "definitions": "Energies are electronic ones, in eV, with no zero-point term. A binding energy, a top and a reaction energy count from the surface and the molecule apart, and are negative where they lie lower. A reaction's top is its highest saddle, or what stands in for one, and its products may lie higher still. Its barrier is that top above the whole molecule's bound state, as it's given. No barrier was searched between that state and the gas or a path's start, so the desorption barrier is taken as the binding's size. A reaction's values are those of the site where its path was followed, and its product may lie lower at another. A table of the fastest reaction's rates takes each method's own fastest at each temperature. But on a layer each reaction's way in from the gas was followed too, and gives the top where it's the harder step. A layer's loss counts from the intact layer, with any co-reactant apart. It's that of one of the better-held molecules, so a weaker one may go sooner, and the last ones later. A method that has no value for it is given r²SCAN+rVV10's in the fates. Those and the uptakes are a freshly dosed layer's, before any co-reactant. A star marks what is bound to the surface, and ·H a molecule or ligand that has taken up a hydrogen.", "rates": {"about": "Rates are by transition-state theory, from each named method's energies on r²SCAN+rVV10's structures, with a value for each temperature. The spread is the range of the methods' logarithms. rev-vdW-DF2 and optB88-vdW are close kin, so their agreement shows little. Gases are ideal, with their translation, rigid rotation, symmetry number and spin. Calculated vibrations are r²SCAN+rVV10's harmonic ones, of the whole molecule and of the surface's light atoms that it engages. A small imaginary one counts as real, and any under 50 cm⁻¹ is raised to that. Estimated vibrations come from a rule of ours, which turns a gas's rigid motions into soft vibrations and is fitted to calculated ones, so their prefactors are only typical ones. On 919 calculated states, most of them outside that fit, it misses the free energy's thermal part by 12% on average (about 13-fold in a rate at 280 °C), and by far more with bulky ligands, so it's shifted to match a like calculated state where there is one. For a bulky precursor that is bonded or reacting on an insulator's layer, that shift instead comes from fits of ours to how tightly its structure is held, made on about 4,000 calculated states. With each face left out in turn, they miss those states' thermal part by 5% on average (about threefold in a rate at 250 °C). They're less sure in the most crowded states, and at a top that is no saddle. On a conductor's layer the same fits are used, and are less sure, since they were made on insulators. They're corrected there by half of their mean miss on the clean face, for that precursor or else for others. Every site is taken to cover 0.2 nm², to match the calculated one, to ignore its neighbours and to trap each molecule that strikes it while it's empty. Desorption follows from that by detailed balance. “At once” marks a constant over kT/h, about 10¹³ s⁻¹, where this theory fails and no spread is given. A reaction's rate is how fast an unreacted site is converted for good, if that were its only reaction. A product can fall back until its by-product leaves, or until a further step uses it up, which is assumed to take a second. Only the time that a site spends unreacted is counted, so a rate can exceed that step's. A reaction with no barrier, whose product lies below the bound molecule, is taken straight from the gas, with no wait as that molecule, so its rate is an upper limit. A layer's group that leaves as a molecule counts as lost only once it's in the gas. An H atom that splits off an arriving molecule on a metal is assumed not to return. The rate includes the wait for a molecule, so it can't exceed the collisions, and methods that all reach that limit may still differ on the barrier. Tunnelling, other conformers and a weakly bound molecule's free gliding are left out, so the spread isn't the whole error. These are single steps on an ideal face, and not rates of growth.", "celsius": [150, 250, 350], "pressures_Pa": {"precursor": 10, "inhibitor": 100, "co-reactant": 100}}, "surfaces": {"TiN(100)": {"is": "bare TiN(100)", "work_function_eV": {"r²SCAN+rVV10": 2.79}}, "SiO₂": {"is": "amorphous SiO₂ with 4.1 OH per nm²", "note": "This is one patch of 1.5 nm² of one glass, whose sites differ from each other and from other patches'. It has strained small rings, and hollows about 5 Å deep.", "slab's_band_edges_from_the_vacuum_eV": {"r²SCAN+rVV10": {"highest_filled": -8.15, "lowest_empty": -1.93}, "HSE06-D3(BJ)": {"highest_filled": -9.09, "lowest_empty": -1.75}}}}, "precursor_on_the_clean_surfaces": {"TiN(100)": {"doubts": ["Some of these results are doubtful; see the notes after them."], "whole_molecule": {"held_by": "1 bond between its Mo and the face's N and 3 bonds between its N and the face's Ti", "shortest_distances_Å": {"its Mo to the face's N": 2.13, "its N to the face's Ti": 2.14}, "its_most_stretched_bond": "Mo–N, by 17%", "bader_charge_of_the_bound_molecule_e": -0.8, "binding_energy_eV": {"r²SCAN+rVV10": -3.27, "rev-vdW-DF2": -2.51, "optB88-vdW": -2.83, "spread": "0.76 eV (23%)"}, "vibrations": "calculated", "desorption": {"log10_prefactor_per_second_at_250_C": 22.4, "log10_rate_constant_per_second": {"r²SCAN+rVV10": [-15.4, -8.1, -3.3], "rev-vdW-DF2": [-6.3, -0.8, 2.9], "optB88-vdW": [-10.1, -3.9, 0.3], "spread": [9.1, 7.3, 6.2]}}}, "fastest_reaction_by_r²SCAN+rVV10_at_250_C": {"equation": "Mo(NMe₂)₄ → C₈H₂₃MoN₄* + H*, by C–H scission, on the face's metal atoms", "doubts": ["Some of these results are doubtful; see the notes after them."], "sort": "scission of one of its C–H bonds on the face's metal atoms", "lengths_at_its_top_Å": {"C–H, parting": 1.37}, "bader_charge_of_the_gas's_atoms_at_its_end_e": -1.11, "reaction_energy_eV": {"r²SCAN+rVV10": -3.65, "rev-vdW-DF2": -3.09, "optB88-vdW": -3.36, "spread": "0.56 eV (15%)"}, "vibrations": "calculated", "log10_prefactor_per_second_at_250_C": 11.7, "notes_on_the_results": {"doubts": ["By r²SCAN+rVV10 at 250 °C its H could return within a second, so its rate holds only if that H is carried off.", "On its path the molecule comes near its periodic image, so the values include that contact."]}}, "other_reactions": [{"equation": "Mo(NMe₂)₄ → Mo(NMe₂)₃* + NMe₂*", "doubts": ["Some of these results are doubtful; see the notes after them."], "r²SCAN+rVV10": {"reaction_energy_eV": -3.15}, "notes_on_the_results": {"doubts": ["At 250 °C its product mostly falls back.", "One of its bonds parts where no saddle was located, so its saddle is that of another stage.", "On its path the molecule comes near its periodic image, so the values include that contact."]}}], "notes_on_the_results": {"doubts": ["The bound molecule comes within 2.9 Å of its periodic image, so its energy includes that contact."]}}, "SiO₂": {"cell": "1.45 nm², 101 atoms before the gas, 1×1 k-points and 540 eV", "whole_molecule": {"held_by": "2 hydrogen bonds between its N and the face's H", "shortest_distances_Å": {"its N to the face's H": 1.6}, "bader_charge_of_the_bound_molecule_e": 0.19, "binding_energy_eV": {"r²SCAN+rVV10": -1.38, "rev-vdW-DF2": -1.27, "optB88-vdW": -1.58, "HSE06-D3(BJ)": -1.42, "ωB97M-V": -1.3, "spread": "0.31 eV (22%)"}, "vibrations": "calculated", "desorption": {"log10_prefactor_per_second_at_250_C": 19.6, "log10_rate_constant_per_second": {"r²SCAN+rVV10": [4.1, 7.1, 9.1], "rev-vdW-DF2": [5.4, 8.1, 10.0], "optB88-vdW": [1.8, 5.2, 7.5], "HSE06-D3(BJ)": [3.7, 6.7, 8.8], "ωB97M-V": [5.1, 7.9, 9.8], "spread": [3.6, 2.9, 2.5]}}}, "fastest_reaction_by_r²SCAN+rVV10_at_250_C": {"equation": "O–H* + Mo(NMe₂)₄ → O–Mo(NMe₂)₃* + HNMe₂", "doubts": ["Some of these results are doubtful; see the notes after them."], "sort": "exchange of its NMe₂ with the face's O–H", "reaction_energy_with_the_by_product_in_the_gas_eV": {"r²SCAN+rVV10": -1.19, "rev-vdW-DF2": -1.06, "optB88-vdW": -1.35, "HSE06-D3(BJ)": -1.28, "ωB97M-V": -1.29, "spread": "0.29 eV (24%)"}, "desorption_barrier_of_the_by_product_eV": {"r²SCAN+rVV10": 0.58, "rev-vdW-DF2": 0.45, "optB88-vdW": 0.6, "HSE06-D3(BJ)": 0.39, "ωB97M-V": 0.6, "spread": "0.21 eV (36%)"}, "vibrations": "calculated", "notes_on_the_results": {"doubts": ["No barrier was found on the path to its product, so its rate is an upper limit."]}}}}, "inhibitor_on_the_clean_surfaces": {"TiN(100)": {"doubts": ["Some of these results are doubtful; see the notes after them."], "whole_molecule": {"held_by": "1 bond between its O and the face's Ti and 1 hydrogen bond between its H and the face's N", "shortest_distances_Å": {"its O to the face's Ti": 2.17, "its H to the face's N": 1.56}, "its_most_stretched_bond": "O–H, by 9%", "bader_charge_of_the_bound_molecule_e": -0.11, "binding_energy_eV": {"r²SCAN+rVV10": -1.21, "rev-vdW-DF2": -1.04, "optB88-vdW": -1.12, "spread": "0.17 eV (14%)"}, "vibrations": "calculated", "desorption": {"log10_prefactor_per_second_at_250_C": 17.2, "log10_rate_constant_per_second": {"r²SCAN+rVV10": [3.3, 5.9, 7.7], "rev-vdW-DF2": [5.2, 7.5, 9.1], "optB88-vdW": [4.4, 6.8, 8.5], "spread": [1.9, 1.6, 1.4]}}}, "fastest_reaction_by_r²SCAN+rVV10_at_250_C": {"equation": "AcOH → OAc* + H*, by O–H scission, with the H going to the face's N", "sort": "scission of its O–H bond at the face's N", "lengths_at_its_top_Å": {"O–H, parting": 1.17, "H–N, forming": 1.35}, "bader_charge_of_the_gas's_atoms_at_its_end_e": -0.4, "reaction_energy_eV": {"r²SCAN+rVV10": -1.87, "rev-vdW-DF2": -1.57, "optB88-vdW": -1.7, "spread": "0.30 eV (16%)"}, "vibrations": "calculated"}, "notes_on_the_results": {"doubts": ["The program warned of the electronic state or energy of the bound molecule (density in vacuum)."]}}, "SiO₂": {"cell": "1.45 nm², 101 atoms before the gas, 1×1 k-points and 540 eV", "whole_molecule": {"held_by": "2 hydrogen bonds between its O and the face's H and 1 hydrogen bond between its H and the face's O", "shortest_distances_Å": {"its O to the face's H": 1.74, "its H to the face's O": 1.82}, "bader_charge_of_the_bound_molecule_e": 0.03, "binding_energy_eV": {"r²SCAN+rVV10": -1.1, "rev-vdW-DF2": -1.05, "optB88-vdW": -1.18, "HSE06-D3(BJ)": -1.12, "ωB97M-V": -1.06, "spread": "0.13 eV (12%)"}, "vibrations": "calculated", "desorption": {"log10_prefactor_per_second_at_250_C": 17.8, "log10_rate_constant_per_second": {"r²SCAN+rVV10": [5.9, 8.2, 9.7], "rev-vdW-DF2": [6.5, 8.7, 10.1], "optB88-vdW": [4.9, 7.4, 9.0], "HSE06-D3(BJ)": [5.7, 8.0, 9.6], "ωB97M-V": [6.4, 8.6, 10.0], "spread": [1.6, 1.3, 1.1]}}}, "fastest_reaction_by_r²SCAN+rVV10_at_250_C": {"equation": "OH* + AcOH → OAc* + H₂O", "sort": "condensation of its O–H with the face's O–H group", "lengths_at_its_top_Å": {"O–H, parting": 1.17, "Si–O, parting": 1.78, "H–O, forming": 1.22, "Si–O, forming": 1.84}, "reaction_energy_with_the_by_product_in_the_gas_eV": {"r²SCAN+rVV10": 0.02, "rev-vdW-DF2": 0.08, "optB88-vdW": -0.01, "HSE06-D3(BJ)": 0.03, "ωB97M-V": -0.02, "spread": "0.10 eV"}, "the_same_with_the_product_settled_to_a_lower_form_which_the_rates_do_not_use_eV": {"r²SCAN+rVV10": -0.14, "rev-vdW-DF2": -0.14, "optB88-vdW": -0.2, "HSE06-D3(BJ)": -0.17, "ωB97M-V": -0.16, "spread": "0.06 eV (43%)"}, "desorption_barrier_of_the_by_product_eV": {"r²SCAN+rVV10": 0.55, "rev-vdW-DF2": 0.53, "optB88-vdW": 0.59, "HSE06-D3(BJ)": 0.54, "ωB97M-V": 0.48, "spread": "0.11 eV (20%)"}, "vibrations": "calculated", "log10_prefactor_per_second_at_250_C": 12.2}, "other_reactions": [{"equation": "AcOH → OAc* + H*, by O–H scission, opening one of the face's Si–O bonds", "doubts": ["Its top is the highest structure on the lowest way through all that DFT's search calculated, and may be no true saddle.", "Some of these results are doubtful; see the notes after them."], "r²SCAN+rVV10": {"reaction_energy_eV": -0.92}, "notes_on_the_results": {"doubts": ["At 250 °C its product mostly falls back.", "Its top has no imaginary vibration among the atoms that were moved, so it's very flat, or needs more of the face to move."]}}]}}, "inhibitor_layers": {"TiN(100)": {"form": "a layer of C₂H₃O₂ from AcOH, held by O–Ti bonds (AcOH → C₂H₃O₂* + ½ H₂)", "molecules_in_the_cell": 10, "molecules_per_nm2": 5.6, "height_Å": 4.5, "bonds_to_the_face": {"O–Ti": {"for_each_molecule": 2.0, "mean_Å": 2.05}}, "share_of_the_face_hidden_from_above": 0.87, "widest_opening_from_above_Å": 1.7, "widest_opening_with_one_missing_Å": 4.1, "energy_of_adding_the_first_eV": {"r²SCAN+rVV10": -2.52, "rev-vdW-DF2": -2.22, "optB88-vdW": -2.38, "spread": "0.30 eV (12%)"}, "loss_by_heat": {"equation": "C₂H₃O₂* → C₂H₃O* + O*", "doubts": ["An acid's layer on a metal may also decompose by C–H scission, which wasn't searched, and so may go far sooner than this.", "Some of these results are doubtful; see the notes after them."], "reaction_energy_eV": {"r²SCAN+rVV10": 1.97, "rev-vdW-DF2": 2.08, "optB88-vdW": 1.93, "spread": "0.15 eV (8%)"}, "vibrations": "calculated and estimated", "log10_rate_of_crossing_its_top_per_molecule_per_second": {"r²SCAN+rVV10": [-13.0, -7.9, -4.5], "rev-vdW-DF2": [-13.8, -8.6, -5.1], "optB88-vdW": [-12.5, -7.6, -4.2], "spread": [1.3, 1.0, 0.9]}, "notes_on_the_results": {"doubts": ["By r²SCAN+rVV10 at 250 °C its product mostly falls back, so its rate of crossing is an upper limit on its decomposing by this path.", "In C₂H₃O₂* → C₂H₃O* + O* nothing was followed to the gas. Its products lie where the path ended, which may be far above their lowest places. So the molecule may decompose nearly as fast as it crosses that top."]}}, "loss_by_H₂": {"equation": "C₂H₃O₂* + H₂ → AcOH + H*", "doubts": ["Some of these results are doubtful; see the notes after them."], "note": "In r²SCAN+rVV10 its top is crossed far faster than this, and the rate is set by the escape of what leaves.", "reaction_energy_with_the_by_product_adsorbed_eV": {"r²SCAN+rVV10": 1.04, "rev-vdW-DF2": 1.06, "optB88-vdW": 1.09, "spread": "0.05 eV (5%)"}, "reaction_energy_with_the_by_product_in_the_gas_eV": {"r²SCAN+rVV10": 2.88, "rev-vdW-DF2": 2.73, "optB88-vdW": 2.93, "spread": "0.20 eV (7%)"}, "vibrations": "calculated", "log10_rate_per_molecule_per_second": {"r²SCAN+rVV10": [-26.1, -19.5, -15.0], "rev-vdW-DF2": [-24.4, -18.1, -13.8], "optB88-vdW": [-26.7, -20.0, -15.4], "spread": [2.3, 1.9, 1.6]}, "notes_on_the_results": {"doubts": ["Another proposed path, which might be lower, came to nothing in DFT.", "Its saddle is very loose, or another motion's."]}}}, "SiO₂": {"form": "a layer of C₂H₃O₂ from AcOH, held by O–Si bonds, in place of some of the face's OH (AcOH + OH* → C₂H₃O₂* + H₂O)", "molecules_in_the_cell": 5, "molecules_per_nm2": 3.4, "height_Å": 2.2, "bonds_to_the_face": {"O–Si": {"for_each_molecule": 1.0, "mean_Å": 1.65}}, "hydrogen_bonds": {"the face's O–H to its O": {"for_each_molecule": 0.2, "mean_Å": 1.73}}, "share_of_the_face_hidden_from_above": 0.6, "widest_opening_from_above_Å": 4.5, "widest_opening_with_one_missing_Å": 7.0, "face's_protons_left_in_the_cell": {"O–H": 1}, "energy_of_adding_the_first_eV": {"r²SCAN+rVV10": -0.14, "rev-vdW-DF2": -0.14, "optB88-vdW": -0.2, "HSE06-D3(BJ)": -0.17, "ωB97M-V": -0.16, "spread": "0.06 eV (43%)"}, "loss_by_heat": {"equation": "C₂H₃O₂* + H* → AcOH", "doubts": ["Some of these results are doubtful; see the notes after them."], "reaction_energy_with_the_by_product_in_the_gas_eV": {"r²SCAN+rVV10": 1.58, "rev-vdW-DF2": 1.35, "optB88-vdW": 1.54, "HSE06-D3(BJ)": 1.57, "ωB97M-V": 1.6, "spread": "0.25 eV (16%)"}, "vibrations": "calculated", "log10_rate_per_molecule_per_second": {"r²SCAN+rVV10": [0.2, 3.3, 5.2], "rev-vdW-DF2": [2.6, 4.8, 6.3], "optB88-vdW": [0.8, 3.9, 5.8], "HSE06-D3(BJ)": [0.0, 2.8, 4.6], "ωB97M-V": [0.0, 3.3, 5.2], "spread": [2.6, 2.0, 1.7]}, "notes_on_the_results": {"doubts": ["The step C₂H₃O₂* + H* → AcOH uses up a cell's 1 remaining acidic H, so by itself it can take at most 1 of its 5 molecules, and only thins the layer.", "The layer is crowded, in that its weakest molecule gains 0.3 eV less than a lone one in r²SCAN+rVV10. Any one molecule's loss can relieve that, so a fast loss may only thin the layer."]}}, "loss_by_H₂": {"equation": "C₂H₃O₂* + H₂ → AcOH + H*", "doubts": ["Some of these results are doubtful; see the notes after them."], "reaction_energy_with_the_by_product_in_the_gas_eV": {"r²SCAN+rVV10": 1.15, "rev-vdW-DF2": 1.04, "optB88-vdW": 1.22, "HSE06-D3(BJ)": 1.04, "ωB97M-V": 1.14, "spread": "0.18 eV (16%)"}, "vibrations": "calculated", "log10_rate_per_molecule_per_second": {"r²SCAN+rVV10": [-16.6, -12.8, -10.3], "rev-vdW-DF2": [-16.5, -12.8, -10.2], "optB88-vdW": [-17.3, -13.4, -10.8], "HSE06-D3(BJ)": [-16.8, -13.0, -10.4], "ωB97M-V": [-18.7, -14.5, -11.7], "spread": [2.2, 1.7, 1.5]}, "notes_on_the_results": {"doubts": ["The layer is crowded, in that its weakest molecule gains 0.3 eV less than a lone one in r²SCAN+rVV10. Any one molecule's loss can relieve that, so a fast loss may only thin the layer."]}}}}, "precursor_on_a_full_layer": {"TiN(100)": {"cell": "1.78 nm², with 230 atoms in the slab and its layer, 2×2 k-points and a cutoff of 540 eV", "not_searched": ["The clean face's reaction Mo(NMe₂)₄ → Mo(NMe₂)₃* + NMe₂* wasn't searched here."], "whole_molecule": {"held_by": "no bond or hydrogen bond, going by distances", "shortest_distances_Å": {"its H to an inhibitor's H": 2.25}, "height_of_its_Mo_above_the_undisturbed_layer's_highest_heavy_atom_Å": 3.4, "bader_charge_of_the_bound_molecule_e": 0.16, "binding_energy_eV": {"r²SCAN+rVV10": -0.53, "rev-vdW-DF2": -0.43, "optB88-vdW": -0.73, "spread": "0.30 eV (57%)"}, "vibrations": "estimated", "desorption": {"log10_rate_constant_per_second": {"r²SCAN+rVV10": ["at once", "at once", "at once"], "rev-vdW-DF2": ["at once", "at once", "at once"], "optB88-vdW": [11.3, 12.7, "at once"]}}}}, "SiO₂": {"note": "These take the layer as given, though r²SCAN+rVV10 doesn't show it to stay at 150 or 250 or 350 °C.", "cell": "1.45 nm², with 126 atoms in the slab and its layer, 1×1 k-points and a cutoff of 540 eV", "doubts": ["Some of these results are doubtful; see the notes after them."], "whole_molecule": {"held_by": "bonding of its Mo to an inhibitor's O", "shortest_distances_Å": {"its Mo to an inhibitor's O": 2.21}, "height_of_its_Mo_above_the_undisturbed_layer's_highest_heavy_atom_Å": 0.4, "bader_charge_of_the_bound_molecule_e": 0.18, "binding_energy_eV": {"r²SCAN+rVV10": -0.75, "rev-vdW-DF2": -0.61, "optB88-vdW": -1.01, "HSE06-D3(BJ)": -0.5, "spread": "0.51 eV (68%)"}, "vibrations": "estimated", "desorption": {"log10_rate_constant_per_second": {"r²SCAN+rVV10": [12.2, "at once", "at once"], "rev-vdW-DF2": ["at once", "at once", "at once"], "optB88-vdW": [9.2, 11.3, 12.7], "HSE06-D3(BJ)": ["at once", "at once", "at once"]}}}, "fastest_reaction_by_r²SCAN+rVV10_at_250_C": {"equation": "[C₂H₃O₂]* + Mo(NMe₂)₄ → NMe₂* + [C₂H₃O₂]Mo(NMe₂)₃, where the inhibitor's group is in square brackets", "doubts": ["Some of these results are doubtful; see the notes after them."], "sort": "an attack at the O that anchors the inhibitor, with a ligand going to the face's Si", "lengths_at_its_top_Å": {"Mo–N, parting": 2.51, "O–Si, parting": 2.28, "Mo–O, forming": 3.2, "N–Si, forming": 1.79}, "reaction_energy_with_the_by_product_in_the_gas_eV": {"r²SCAN+rVV10": -0.33, "rev-vdW-DF2": -0.32, "optB88-vdW": -0.33, "HSE06-D3(BJ)": -0.25, "spread": "0.08 eV (24%)"}, "vibrations": "estimated", "log10_prefactor_per_second_at_250_C": 10.7, "notes_on_the_results": {"doubts": ["Its saddle is so flat that the precursor's and the reacting atoms' vibrations show no unstable mode, so it may be only a shoulder.", "Its product is a lower form that another search met, perhaps at another place, and no path to that form was searched."]}}, "notes_on_the_results": {"doubts": ["D3's coefficients for Mo switch near these structures, by a step of about 0.10 eV for each such atom, so HSE06-D3(BJ)'s values are less sure."]}}}, "precursor_on_a_layer_with_one_molecule_missing": {"TiN(100)": {"cell": "1.78 nm², with 223 atoms in the slab and its layer, 2×2 k-points and a cutoff of 540 eV", "whole_molecule": {"held_by": "no bond or hydrogen bond, going by distances", "shortest_distances_Å": {"its H to the face's Ti": 2.44}, "height_of_its_Mo_above_the_undisturbed_layer's_highest_heavy_atom_Å": 1.7, "bader_charge_of_the_bound_molecule_e": 0.21, "binding_energy_eV": {"r²SCAN+rVV10": -1.06, "rev-vdW-DF2": -0.91, "optB88-vdW": -1.32, "spread": "0.41 eV (39%)"}, "vibrations": "estimated", "desorption": {"log10_prefactor_per_second_at_250_C": 18.6, "log10_rate_constant_per_second": {"r²SCAN+rVV10": [7.4, 9.6, 11.0], "rev-vdW-DF2": [9.1, 11.0, 12.2], "optB88-vdW": [4.3, 7.0, 8.9], "spread": [4.8, 4.0, 3.3]}}}, "reactions": "The clean face's reaction Mo(NMe₂)₄ → Mo(NMe₂)₃* + NMe₂* wasn't searched here. The products of scission of one of its C–H bonds on the face's metal atoms didn't keep their bonds as DFT relaxed them. The products of an attack at the O that anchors the inhibitor, with a ligand going to the face's Ti didn't keep their bonds as DFT relaxed them."}}, "comparison": {"about": "These are calculated steps on ideal slabs, and no forecast of whether or where a film grows, even where the methods agree. A rule that we built on such steps called 22 of 50 published cases of selective deposition rightly (44%), where always saying “no selectivity” gets 25. What follows comes from the same states as the rates above. The precursor's uptake is how often an empty site gains it for at least a second. Where the bound molecule stays that long, every collision is assumed to count, less any that a calculated saddle before that state turns back. Otherwise it's the collisions times the chance of its likeliest reaction that leaves its central atom there. It has a range where a product can fall back or carry that atom off, or where the whole molecule, if it ignored its neighbours, would fill most sites but leaves within a second, as the further step that uses that state up takes a second or no time. Where r²SCAN+rVV10 has a by-product leave within that second, its calculated exit is the further step, and gives no range. By our own criterion the inhibitor stays where a lone molecule takes the layer's form within 100 s at 100 Pa, and then can't return to the gas within a second. A form that loses an H to a metal, or an acidic one to a bare metallic nitride's N or a metal's adsorbed O (whose hop to the metal is assumed), stays instead unless it's over 0.2 eV uphill in free energy, with that H adsorbed or gone as H₂ at 0.1 Pa, and always where we lack the H's energy. The layer is then taken to be complete, unless heat removes one of its molecules, or takes one over the top of a scission on a metal (other than a β hydrogen's), within a second, which may only thin it, and the precursor then has no rate. Nor has it where a form that wouldn't last crosses such a top, or loses one of two fragments other than H, sooner than it returns to the gas. Otherwise, where no form stays the surface is taken to be clean, though a few molecules may still break there, and where only another form does, whose layer wasn't calculated, the precursor has no rate. A layer is full by our own cut-off on what a further molecule gains, and a missing molecule's site is as it was before the inhibitor came. Further bonds, cross-links and reactions of a molecule's leftover ligands are left out, and only a few sorts of loss were searched. A form that has given off a by-product is assumed not to return, though on a hydroxylated oxide it might, by taking a neighbouring OH's proton.", "the_inhibitor's_fate": {"TiN(100)": {"note": "These leave out a possible way of decomposing, which wasn't searched.", "r²SCAN+rVV10": ["stays", "stays", "stays"], "rev-vdW-DF2": ["stays", "stays", "stays"], "optB88-vdW": ["stays", "stays", "stays"]}, "SiO₂": {"r²SCAN+rVV10": ["is thinned by heat", "is thinned by heat", "is thinned by heat"], "rev-vdW-DF2": ["is thinned by heat", "is thinned by heat", "is thinned by heat"], "optB88-vdW": ["is thinned by heat", "is thinned by heat", "is thinned by heat"], "HSE06-D3(BJ)": ["stays", "is thinned by heat", "is thinned by heat"], "ωB97M-V": ["is thinned by heat", "is thinned by heat", "is thinned by heat"]}}, "log10_of_the_precursor's_uptake_on_TiN(100)_over_that_on_SiO₂": {"without the inhibitor": {"r²SCAN+rVV10": [0.0, 0.0, 0.0], "rev-vdW-DF2": [0.0, 0.0, 0.0], "optB88-vdW": [0.0, 0.0, 0.0], "spread": [0.0, 0.0, 0.0]}}, "at_250_C": {"the inhibitor": "By r²SCAN+rVV10, on TiN(100) the inhibitor stays, and on SiO₂ it is thinned by heat. On TiN(100) the layer's form lasts only if the H that it loses is carried off. On TiN(100) the layer may decompose far sooner than calculated, by a scission that wasn't searched. On SiO₂ heat removes a better-held molecule of the layer in about 10^-3 s (C₂H₃O₂* + H* → AcOH, +1.6 eV), but that uses up the acidic H, and so only thins it. What that leaves can differ from the calculated gap.", "without the inhibitor": "By r²SCAN+rVV10, on TiN(100) the precursor binds by 3.3 eV and stays, and is assumed to be taken up at every collision, which is an upper limit, as any barrier on its way in is left out. On SiO₂ the precursor is taken up by reacting (O–H* + Mo(NMe₂)₄ → O–Mo(NMe₂)₃* + HNMe₂), at about 10^4 s⁻¹. On SiO₂ DFT didn't search for a barrier on the way to that path's start, so the rate may be too high. Its calculated uptake is within tenfold on the two by all 3 methods. It's over 1 s⁻¹ on both by all 3 methods."}}}